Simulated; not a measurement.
{"series": "On CoCl₂(10-14), one Co atom takes one HCOO after another", "what_changes": "their number", "about": "These values are gathered from the members' own records, and the series may have further members that aren't given here. A pair of members is compared in the methods that have both. The methods disagree on it if two put it in opposite orders, each by more than any stated margin, and it's otherwise too close to tell if one is within that margin. Signs are counted likewise. A percentage is null where the mean size is within the margin. Agreement between methods doesn't show that they're right.", "quantities": [{"quantity": "the energy to take up the last ligand from its acid, in eV", "methods_and_checks": ["A model of a step in thermal atomic layer etching. Materials and reagents are varied systematically, so this pair needn't be a known or workable etch. Each value is the energy of its equation's right side less the left, so a large positive one is a very unfavourable step. What isn't in square brackets is a gas. Each gas is the one written molecule, though some would condense or form dimers, as those of Al and Ga do strongly. Plane-wave PAW DFT, with no zero-point terms. Learned potentials proposed the structures, r²SCAN+rVV10 converged them, and any other method is a single point on those. RPBE has no dispersion term, so can put a state that dispersion binds, as it does a large adsorbed molecule, far too high. This sort missed our check against the temperatures at which chlorosilanes and TiCl₄ begin to etch fluoride powders, which tests only an order. Over 17 cases, the energy of an atom's whole removal from one flat face in r²SCAN+rVV10 put 28 of 38 like pairs (74%) in the measured order, where the mark was 75% and chance gives 50%. Those cases rest on seven slabs, and no other ligand or sort of surface was tested. With two or more ligands on the atom, one search alone can miss a far lower form. "], "members": [{"member": "1", "note": "[surface] + HCOOH → [Co with 1 HCOO] + HCl. HSE06-D3(BJ) is less sure here.", "r²SCAN+rVV10": 0.15, "HSE06-D3(BJ)": 0.31, "rev-vdW-DF2": 0.22, "ωB97M-V": 0.18}, {"member": "2", "note": "[Co with 1 HCOO] + HCOOH → [Co with 2 HCOO] + HCl. With 2 HCOO, a form with a ligand on a neighbouring atom may lie lower. HSE06-D3(BJ) is less sure here.", "r²SCAN+rVV10": 0.32, "HSE06-D3(BJ)": 0.44, "rev-vdW-DF2": 0.45, "RPBE": 0.62, "ωB97M-V": 0.28}]}, {"quantity": "the energy for the atom to leave with its ligands, in eV", "methods_and_checks": ["A model of a step in thermal atomic layer etching. Materials and reagents are varied systematically, so this pair needn't be a known or workable etch. Each value is the energy of its equation's right side less the left, so a large positive one is a very unfavourable step. What isn't in square brackets is a gas. Each gas is the one written molecule, though some would condense or form dimers, as those of Al and Ga do strongly. Plane-wave PAW DFT, with no zero-point terms. Learned potentials proposed the structures, r²SCAN+rVV10 converged them, and any other method is a single point on those. RPBE has no dispersion term, so can put a state that dispersion binds, as it does a large adsorbed molecule, far too high. This sort missed our check against the temperatures at which chlorosilanes and TiCl₄ begin to etch fluoride powders, which tests only an order. Over 17 cases, the energy of an atom's whole removal from one flat face in r²SCAN+rVV10 put 28 of 38 like pairs (74%) in the measured order, where the mark was 75% and chance gives 50%. Those cases rest on seven slabs, and no other ligand or sort of surface was tested. With two or more ligands on the atom, one search alone can miss a far lower form. "], "members": [{"member": "1", "note": "[Co with 1 HCOO] → [vacancy] + CoCl(HCOO). HSE06-D3(BJ) is less sure here.", "r²SCAN+rVV10": 2.91, "HSE06-D3(BJ)": 2.96, "rev-vdW-DF2": 2.23, "RPBE": 0.74, "ωB97M-V": 3.1}, {"member": "2", "note": "[Co with 2 HCOO] → [vacancy] + Co(HCOO)₂. With 2 HCOO, a form with a ligand on a neighbouring atom may lie lower. HSE06-D3(BJ) and RPBE are less sure here.", "r²SCAN+rVV10": 2.75, "HSE06-D3(BJ)": 2.69, "rev-vdW-DF2": 2.0, "RPBE": 0.43, "ωB97M-V": 2.93}], "agreement": {"margin": 0.03, "all methods but RPBE": {"on_each_member's_sign": {"agree": 2, "disagree": 0}, "on_each_pair's_order": {"agree": 1, "disagree": 0}}, "all methods": {"on_each_member's_sign": {"agree": 2, "disagree": 0}, "on_each_pair's_order": {"agree": 1, "disagree": 0}}, "HSE06-D3(BJ) against r²SCAN+rVV10": {"on_each_member's_sign": {"agree": 2, "disagree": 0}, "on_each_pair's_order": {"agree": 1, "disagree": 0}, "mean_difference": -0.005, "mean_absolute_difference_as_percent_of_the_mean_size": 1.9, "mean_absolute_difference_in_changes_between_members_as_percent_of_their_mean_size": 68.7}, "rev-vdW-DF2 against r²SCAN+rVV10": {"on_each_member's_sign": {"agree": 2, "disagree": 0}, "on_each_pair's_order": {"agree": 1, "disagree": 0}, "mean_difference": -0.715, "mean_absolute_difference_as_percent_of_the_mean_size": 25.3, "mean_absolute_difference_in_changes_between_members_as_percent_of_their_mean_size": 43.7}, "ωB97M-V against r²SCAN+rVV10": {"on_each_member's_sign": {"agree": 2, "disagree": 0}, "on_each_pair's_order": {"agree": 1, "disagree": 0}, "mean_difference": 0.185, "mean_absolute_difference_as_percent_of_the_mean_size": 6.5, "mean_absolute_difference_in_changes_between_members_as_percent_of_their_mean_size": 6.2}, "RPBE against r²SCAN+rVV10": {"on_each_member's_sign": {"agree": 2, "disagree": 0}, "on_each_pair's_order": {"agree": 1, "disagree": 0}, "mean_difference": -2.25, "mean_absolute_difference_as_percent_of_the_mean_size": 79.3, "mean_absolute_difference_in_changes_between_members_as_percent_of_their_mean_size": 93.7}}}, {"quantity": "the energy of the whole removal from this site, in eV", "methods_and_checks": ["A model of a step in thermal atomic layer etching. Materials and reagents are varied systematically, so this pair needn't be a known or workable etch. Each value is the energy of its equation's right side less the left, so a large positive one is a very unfavourable step. What isn't in square brackets is a gas. Each gas is the one written molecule, though some would condense or form dimers, as those of Al and Ga do strongly. Plane-wave PAW DFT, with no zero-point terms. Learned potentials proposed the structures, r²SCAN+rVV10 converged them, and any other method is a single point on those. RPBE has no dispersion term, so can put a state that dispersion binds, as it does a large adsorbed molecule, far too high. This sort missed our check against the temperatures at which chlorosilanes and TiCl₄ begin to etch fluoride powders, which tests only an order. Over 17 cases, the energy of an atom's whole removal from one flat face in r²SCAN+rVV10 put 28 of 38 like pairs (74%) in the measured order, where the mark was 75% and chance gives 50%. Those cases rest on seven slabs, and no other ligand or sort of surface was tested. With two or more ligands on the atom, one search alone can miss a far lower form. "], "members": [{"member": "1", "note": "[surface] + HCOOH → [vacancy] + CoCl(HCOO) + HCl. HSE06-D3(BJ) is less sure here.", "r²SCAN+rVV10": 3.06, "HSE06-D3(BJ)": 3.27, "rev-vdW-DF2": 2.45, "RPBE": 1.28, "ωB97M-V": 3.28}, {"member": "2", "note": "[surface] + 2 HCOOH → [vacancy] + Co(HCOO)₂ + 2 HCl. HSE06-D3(BJ) and RPBE are less sure here.", "r²SCAN+rVV10": 3.21, "HSE06-D3(BJ)": 3.44, "rev-vdW-DF2": 2.67, "RPBE": 1.6, "ωB97M-V": 3.4}], "agreement": {"margin": 0.03, "all methods but RPBE": {"on_each_member's_sign": {"agree": 2, "disagree": 0}, "on_each_pair's_order": {"agree": 1, "disagree": 0}}, "all methods": {"on_each_member's_sign": {"agree": 2, "disagree": 0}, "on_each_pair's_order": {"agree": 1, "disagree": 0}}, "HSE06-D3(BJ) against r²SCAN+rVV10": {"on_each_member's_sign": {"agree": 2, "disagree": 0}, "on_each_pair's_order": {"agree": 1, "disagree": 0}, "mean_difference": 0.22, "mean_absolute_difference_as_percent_of_the_mean_size": 7.0, "mean_absolute_difference_in_changes_between_members_as_percent_of_their_mean_size": 13.3}, "rev-vdW-DF2 against r²SCAN+rVV10": {"on_each_member's_sign": {"agree": 2, "disagree": 0}, "on_each_pair's_order": {"agree": 1, "disagree": 0}, "mean_difference": -0.575, "mean_absolute_difference_as_percent_of_the_mean_size": 18.3, "mean_absolute_difference_in_changes_between_members_as_percent_of_their_mean_size": 46.7}, "ωB97M-V against r²SCAN+rVV10": {"on_each_member's_sign": {"agree": 2, "disagree": 0}, "on_each_pair's_order": {"agree": 1, "disagree": 0}, "mean_difference": 0.205, "mean_absolute_difference_as_percent_of_the_mean_size": 6.5, "mean_absolute_difference_in_changes_between_members_as_percent_of_their_mean_size": 20.0}, "RPBE against r²SCAN+rVV10": {"on_each_member's_sign": {"agree": 2, "disagree": 0}, "on_each_pair's_order": {"agree": 1, "disagree": 0}, "mean_difference": -1.69, "mean_absolute_difference_as_percent_of_the_mean_size": 54.1, "mean_absolute_difference_in_changes_between_members_as_percent_of_their_mean_size": 113.3}}}, {"quantity": "the energy of the whole removal from the bulk crystal, in eV", "methods_and_checks": ["A model of a step in thermal atomic layer etching. Materials and reagents are varied systematically, so this pair needn't be a known or workable etch. Each value is the energy of its equation's right side less the left, so a large positive one is a very unfavourable step. What isn't in square brackets is a gas. Each gas is the one written molecule, though some would condense or form dimers, as those of Al and Ga do strongly. Plane-wave PAW DFT, with no zero-point terms. Learned potentials proposed the structures, r²SCAN+rVV10 converged them, and any other method is a single point on those. RPBE has no dispersion term, so can put a state that dispersion binds, as it does a large adsorbed molecule, far too high. This sort missed our check against the temperatures at which chlorosilanes and TiCl₄ begin to etch fluoride powders, which tests only an order. Over 17 cases, the energy of an atom's whole removal from one flat face in r²SCAN+rVV10 put 28 of 38 like pairs (74%) in the measured order, where the mark was 75% and chance gives 50%. Those cases rest on seven slabs, and no other ligand or sort of surface was tested. With two or more ligands on the atom, one search alone can miss a far lower form. "], "members": [{"member": "1", "note": "[Co's share of the crystal] + HCOOH → CoCl(HCOO) + HCl.", "r²SCAN+rVV10": 2.52, "HSE06-D3(BJ)": 2.6, "rev-vdW-DF2": 2.22, "RPBE": 1.17, "ωB97M-V": 2.55}, {"member": "2", "note": "[Co's share of the crystal] + 2 HCOOH → Co(HCOO)₂ + 2 HCl. RPBE is less sure here.", "r²SCAN+rVV10": 2.67, "HSE06-D3(BJ)": 2.76, "rev-vdW-DF2": 2.44, "RPBE": 1.49, "ωB97M-V": 2.67}], "agreement": {"margin": 0.03, "all methods but RPBE": {"on_each_member's_sign": {"agree": 2, "disagree": 0}, "on_each_pair's_order": {"agree": 1, "disagree": 0}}, "all methods": {"on_each_member's_sign": {"agree": 2, "disagree": 0}, "on_each_pair's_order": {"agree": 1, "disagree": 0}}, "HSE06-D3(BJ) against r²SCAN+rVV10": {"on_each_member's_sign": {"agree": 2, "disagree": 0}, "on_each_pair's_order": {"agree": 1, "disagree": 0}, "mean_difference": 0.085, "mean_absolute_difference_as_percent_of_the_mean_size": 3.3, "mean_absolute_difference_in_changes_between_members_as_percent_of_their_mean_size": 6.7}, "rev-vdW-DF2 against r²SCAN+rVV10": {"on_each_member's_sign": {"agree": 2, "disagree": 0}, "on_each_pair's_order": {"agree": 1, "disagree": 0}, "mean_difference": -0.265, "mean_absolute_difference_as_percent_of_the_mean_size": 10.2, "mean_absolute_difference_in_changes_between_members_as_percent_of_their_mean_size": 46.7}, "ωB97M-V against r²SCAN+rVV10": {"on_each_member's_sign": {"agree": 2, "disagree": 0}, "on_each_pair's_order": {"agree": 1, "disagree": 0}, "mean_difference": 0.015, "mean_absolute_difference_as_percent_of_the_mean_size": 0.6, "mean_absolute_difference_in_changes_between_members_as_percent_of_their_mean_size": 20.0}, "RPBE against r²SCAN+rVV10": {"on_each_member's_sign": {"agree": 2, "disagree": 0}, "on_each_pair's_order": {"agree": 1, "disagree": 0}, "mean_difference": -1.27, "mean_absolute_difference_as_percent_of_the_mean_size": 48.7, "mean_absolute_difference_in_changes_between_members_as_percent_of_their_mean_size": 113.3}}}]}